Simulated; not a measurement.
{"property": "migration barrier, by several methods", "host": "HfO2", "host_structure": "polar orthorhombic", "defect": "interstitial In", "charge": 1, "unpaired_electrons": 0, "definition": "The highest point of the lowest path that was found on which the guest can travel without end in at least one direction, counted from the defect's lowest form (a form is a relaxed local minimum), at a fixed charge and spin. As for diffusion in equilibrium, the path needn't pass through that form, though a guest that starts there has to get out of it first. The guest may take a host atom's site while that atom stays beside it (within 3.3 Å for the lowest form, unless the path has a lower one, and about 4.7 Å on the way, or 0.3 Å more in the larger cell). It leaves out the energy to form the defect, and any trapping at others. That path is r²SCAN's, for travel along [0 0 1]. A rough first look in r²SCAN tried the charges +3 and +1. This one was taken as the lowest of those over part of the gap. It needn't be the stable one at a given Fermi level.", "in_every_method": "The structures are r²SCAN's, in fixed supercells on the host's r²SCAN lattice, and the other methods' values are at those. A method shares the doubts of those that it builds on. There is no zero-point, thermal or spin–orbit term, and the two functionals have no added dispersion term. The values are for supercells with no spin polarisation, and a state with opposite moments on two parts of the defect can be lower. A charged cell has a uniform background, and no correction, which would nearly cancel in a barrier.", "check_against_measurements": "The only measured barriers of interstitials in oxides were of H, Li and He in TiO₂, SnO₂ and In₂O₃. The methods agreed far better with each other than with those. The search can miss a lower form or path, which no later method would mend, and a measured barrier can include trapping or be along a harder direction.", "methods": [{"method": "r²SCAN", "program": "dft", "how": "Plane-wave PAW DFT, on the host's r²SCAN lattice, with the supercell fixed and all atoms free. Forms were relaxed from many starts and joined by climbing-image elastic bands, in r²SCAN at 420 eV, in 96 sites with one mean-value k-point. The search then went on from its low forms and hops in 288 sites with the Γ point. In all it took 189 relaxations and 135 bands in r²SCAN. r²SCAN's barrier is from single points on the deciding structures, at 520 eV with one mean-value k-point. Those runs were made earlier, and aren't among the times below.", "known_error": "It missed 5 measured barriers in oxides by 0.42 eV on average (at worst 1.16 too low).", "barrier_eV": 1.31}, {"method": "HSE06", "program": "dft", "how": "r²SCAN's value, plus the change from r²SCAN to HSE06 in self-consistent single points, in 96 sites at 520 eV with one mean-value k-point.", "known_error": "It missed 5 measured barriers in oxides by 0.44 eV on average (at worst 1.17 too low).", "barrier_eV": 1.36}, {"method": "RPA+ on r²SCAN's orbitals", "program": "dft", "how": "r²SCAN's value, plus the change from r²SCAN to exact exchange with random-phase correlation and a local short-range correction, evaluated once on r²SCAN's orbitals. That is for the whole cell of 96 sites at 500 eV, without the cores' correlation, at the one k-point (½, ½, 0).", "known_error": "It missed 5 measured barriers in oxides by 0.47 eV on average (at worst 1.16 too low). Another k-point moved its change by up to 0.24 eV in a test with a small gap, and by 0.03 or less in four others.", "barrier_eV": 1.39, "each_run_with_its_scf": ["64.5 minutes on 60 vCPUs, with 39 GiB", "69.9 minutes on 60 vCPUs, with 39 GiB"]}, {"method": "RPA+ on HSE06's orbitals", "program": "dft", "how": "HSE06's value, plus the change from HSE06 to exact exchange with random-phase correlation and a local short-range correction, evaluated once on HSE06's orbitals. That is for the whole cell of 96 sites at 500 eV, without the cores' correlation, at the one k-point (½, ½, 0).", "known_error": "It missed 5 measured barriers in oxides by 0.47 eV on average (at worst 1.16 too low). Other k-points moved its change by up to 0.05 eV in five hops in Si and Ge.", "barrier_eV": 1.4, "each_run_with_its_scf": ["72.1 minutes on 60 vCPUs, with 61 GiB", "83.7 minutes on 60 vCPUs, with 61 GiB"]}, {"method": "CCSD(T) embedded in RPA+", "program": "dft", "how": "The value in RPA+ on HSE06's orbitals, plus the change when coupled cluster with singles, doubles and perturbative triples replaces it for a region around the defect, in the same cell and at the same k-point. It keeps about 8 to 11 virtual natural orbitals for each occupied one, with an MP2 correction for more. The rest of the crystal stays in RPA+.", "known_error": "It missed 5 measured barriers in oxides by 0.46 eV on average (at worst 1.13 too low). A larger region or more virtual orbitals moved it by up to 0.03 eV in five simple closed-shell hops.", "why_null": "It wasn't run, since a region of whole shells, with all the nearest neighbours of the atoms that change, would have over about 48 occupied orbitals, the limit that was set for these machines' memory.", "barrier_eV": null}], "structures": {"about": "r²SCAN's places in the smaller cell, in Å, of the atoms near the change, at the minimum and then at the saddle, where like atoms are paired by nearness. The saddle needn't lie beside the minimum, so the arrows needn't show a single hop, and an atom's periodic image may be nearer to the guest than the place that is shown.", "unit_cell_ang": [[5.246, 0.0, 0.0], [0.0, 5.03, 0.0], [0.0, 0.0, 5.059]], "supercell_ang": [[10.493, 0.0, 0.0], [5.246, 10.061, 0.0], [5.246, 0.0, 10.118]], "atoms": ["In 0.00 0.00 0.00 → 0.83 -0.33 -0.61", "O 1.64 1.27 -0.64 → 2.00 1.66 -0.07", "O -0.94 1.17 -1.51 → -0.92 0.68 -0.72", "O 1.00 -1.32 -1.39 → 0.28 -2.12 -1.61", "Hf -0.08 -2.86 -0.03 → -0.17 -3.13 0.16", "Hf -0.12 2.65 -0.17 → -0.05 2.43 0.00", "O 1.30 -1.51 1.15 → 1.17 -1.46 1.19", "Hf -0.44 -0.43 -2.87 → -0.59 -0.54 -2.88", "Hf 2.23 -2.78 -2.63 → 2.15 -2.82 -2.50", "Hf 2.81 -0.49 -0.07 → 3.20 -0.21 0.16", "Hf -2.76 -0.52 0.05 → -2.79 -0.38 -0.06", "Hf 2.25 2.24 -2.64 → 2.28 2.24 -2.63", "O 0.40 1.34 1.90 → 0.37 1.30 1.84", "O -1.60 -1.67 -1.37 → -2.00 -1.44 -1.56", "Hf -2.88 2.13 -2.52 → -3.02 2.24 -2.63", "O 1.69 -3.72 -0.81 → 1.73 -3.78 -0.63", "O -1.70 3.46 -1.36 → -1.60 3.23 -1.34", "O -2.18 0.50 -3.51 → -2.21 0.57 -3.43", "O 1.16 -1.47 -3.90 → 1.14 -1.44 -3.85", "Hf 2.20 2.21 2.42 → 2.18 2.24 2.38", "O 1.04 3.71 -1.42 → 1.02 3.61 -1.37", "O 0.63 1.15 -3.52 → 0.47 1.25 -3.22", "O 0.48 -3.81 -3.30 → 0.54 -3.91 -3.47", "O 3.62 3.19 -1.34 → 3.67 3.20 -1.39", "O 1.14 3.67 1.15 → 1.13 3.77 1.23", "O -3.46 1.24 -0.68 → -3.50 1.34 -0.79", "Hf -0.52 -0.46 2.59 → -0.42 -0.45 2.48", "O 3.78 3.19 1.17 → 3.82 3.25 1.19", "O 3.68 -1.87 -1.36 → 3.56 -1.78 -1.28", "O 3.11 0.52 1.76 → 3.18 0.50 2.10", "O 4.39 0.54 -0.79 → 4.49 0.71 -0.94", "O -2.28 0.45 1.91 → -2.17 0.53 1.80", "O -0.90 -4.50 -0.80 → -0.95 -4.57 -0.90", "O -1.53 -2.03 1.29 → -1.42 -1.75 1.07", "Hf 2.61 4.60 -0.08 → 2.57 4.51 -0.13", "O -1.48 -1.89 -3.93 → -1.53 -1.96 -3.97", "O 3.12 0.52 -3.24 → 3.08 0.54 -3.33", "O -1.40 3.19 -3.85 → -1.45 3.22 -3.87", "O -1.50 3.24 1.18 → -1.45 3.25 1.22"]}, "run_times": ["r²SCAN single point, in the DFT code, 2 runs (97 atoms): 14 to 15 s each on 16 vCPUs (AMD EPYC).", "HSE06 single point, in the DFT code, 2 runs (97 atoms): 106 to 110 s each on 16 vCPUs (AMD EPYC).", "RPA+ single point on r²SCAN's orbitals, in the DFT code, 2 runs (97 atoms): 3,872 to 4,196 s each on 60 vCPUs (Intel Xeon).", "RPA+ single point on HSE06's orbitals, in the DFT code, 2 runs (97 atoms): 4,326 to 5,024 s each on 60 vCPUs (Intel Xeon)."]}